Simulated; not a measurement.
{"formula": "YScSe3", "space_group": "C2", "property": "electric field gradients and quadrupole couplings", "method": {"name": "r²SCAN+rVV10", "program": "dft", "known_error": "In our tests on 74 crystals, 83 quadrupole couplings of various elements lay typically 10% from the measured ones, and within 25% four times in five, though small ones can be far off."}, "notes": ["The gradients are for atoms at rest. Vzz is the tensor's principal value of largest size. A coupling is the size of eQVzz/h, for the isotope's tabulated quadrupole moment Q (Stone, IAEA, INDC(NDS)-0833, 2021). A site's number counts its element's sites in the structure's order."], "caution": "The crystal's structure or ground state is in some doubt; see the notes after the results.", "structure": {"cell": {"a": 6.935, "b": 11.879, "c": 6.69, "beta": 110.1}, "sites": [["Y", "2a", 0, 0, 0], ["Y", "2a", 0, 0.3314, 0], ["Sc", "2a", 0, 0.6672, 0], ["Sc", "2b", 0, 0.4987, 0.5], ["Se", "4c", 0.2304, 0.6647, 0.7486], ["Se", "4c", 0.2378, 0.508, 0.2553], ["Se", "4c", 0.2476, 0.3338, 0.7423]], "relaxed_in": "r²SCAN+rVV10", "starting_structure": "a calculated one from the Alexandria database"}, "values": {"sites": {"Y1": {"Vzz_1e21_V_per_m2": 6.39, "asymmetry": 0.05}, "Y2": {"Vzz_1e21_V_per_m2": -2.96, "asymmetry": 0.32}, "Sc1": {"Vzz_1e21_V_per_m2": -1.87, "asymmetry": 0.15, "Vzz_axis": "towards a neighbouring Se", "isotope": "45Sc", "quadrupole_coupling_size_MHz": 9.96, "highest_NQR_line_MHz": 2.13}, "Sc2": {"Vzz_1e21_V_per_m2": -0.73, "asymmetry": 0.67, "Vzz_axis": "at 12° to its shortest bond (to Se)", "isotope": "45Sc", "quadrupole_coupling_size_MHz": 3.88, "highest_NQR_line_MHz": 0.791}, "Se1": {"Vzz_1e21_V_per_m2": 4.11, "asymmetry": 0.47}, "Se2": {"Vzz_1e21_V_per_m2": 3.46, "asymmetry": 0.79}, "Se3": {"Vzz_1e21_V_per_m2": 7.52, "asymmetry": 0.2}}}, "ground_state": {"method": "r²SCAN+rVV10", "program": "dft", "energy_above_hull_meV_per_atom": 25, "magnetic_order": "none"}, "notes_on_the_results": {"notes": ["The remaining notes are on the crystal's structure and ground state.", "At its size, the gap in r²SCAN+rVV10 is typically 20 to 40% too narrow, by our tests, and can be under half the real one."]}, "run_times": {"this_property": ["r²SCAN+rVV10 single point with electric field gradients (10 atoms, 180 k-points): 15 s on 16 vCPUs (AMD EPYC)."]}}